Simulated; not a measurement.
{"formula": "Pd6CuAl2", "space_group": "P4_2/mnm", "property": "electric field gradients and quadrupole couplings", "method": {"name": "r²SCAN", "program": "our DFT code", "known_error": "In our tests on 74 crystals, 83 quadrupole couplings of various elements lay typically 10% from the measured ones, and within 25% four times in five, though small ones can be far off."}, "notes": ["The gradients are for atoms at rest. Vzz is the tensor's principal value of largest size. A coupling is the size of eQVzz/h, for the isotope's tabulated quadrupole moment Q (Stone, IAEA, INDC(NDS)-0833, 2021). A site's number counts its element's sites in the structure's order."], "caution": "Some of these results are doubtful; see the notes after them.", "structure": {"cell": {"a": 7.892, "c": 4.088}, "sites": [["Pd", "4f", 0.3684, 0.3684, 0], ["Pd", "8i", 0.0229, 0.3238, 0], ["Cu", "2a", 0, 0, 0], ["Al", "4g", 0.3052, 0.6948, 0]], "relaxed_in": "r²SCAN", "starting_structure": "a calculated one from the Alexandria database"}, "values": {"sites": {"Pd1": {"Vzz_1e21_V_per_m2": 1.12, "asymmetry": 0.75, "isotope": "105Pd", "quadrupole_coupling_size_MHz": 17.8, "highest_NQR_line_MHz": 4.91}, "Pd2": {"Vzz_1e21_V_per_m2": 2.69, "asymmetry": 0.47, "isotope": "105Pd", "quadrupole_coupling_size_MHz": 43.0, "highest_NQR_line_MHz": 12.4}, "Cu": {"Vzz_1e21_V_per_m2": 1.11, "asymmetry": 0.64, "Vzz_axis": "at right angles to c", "isotope": "63Cu", "quadrupole_coupling_size_MHz": 5.92, "highest_NQR_line_MHz": 3.16}, "Al": {"Vzz_1e21_V_per_m2": -0.53, "asymmetry": 0.31, "isotope": "27Al", "quadrupole_coupling_size_MHz": 1.89, "highest_NQR_line_MHz": 0.556}}}, "ground_state": {"method": "r²SCAN", "program": "our DFT code", "energy_above_hull_meV_per_atom": 16, "magnetic_order": "none"}, "notes_on_the_results": {"notes": ["By Löwdin's projections, Cu's d orbitals hold 9.75 electrons, and dxy + dx²−y² − (dxz + dyz)/2 − dz² is 0.00, with z along the axis of Vzz. These counts move charge from anions to cations, so they compare only between sites with like neighbours, and to about 0.03 electron. A positive imbalance makes Vzz more positive, but uneven p orbitals, which aren't counted, often outweigh it.", "The gradient at Pd1 and Pd2 is what is left of large parts that cancel. In our repeats of gradients over 0.3 × 10²¹ V/m² that passed our other checks, our DFT code's and VASP's sizes differed by over a quarter at 3 of 36 sites of Pd and 12 of 55 of Pt.", "At Pd1, Pd2 and Al, a coarser mesh of k-points may change the gradient by up to a quarter, or by 0.04 × 10²¹ V/m² where it is small.", "The remaining notes are on the crystal's structure and ground state.", "The crystal lies 16 meV per atom above another structure of this formula, one from Alexandria in space group Fmmm."]}, "run_times": {"this_property": ["Our DFT code, r²SCAN single point with electric field gradients (18 atoms, 704 k-points): 33 s on 16 vCPUs (Intel Xeon).", "Our DFT code, r²SCAN single point with electric field gradients (18 atoms, 350 k-points): 58 s on 4 vCPUs (Intel Xeon).", "Our DFT code, r²SCAN single point (18 atoms, 350 k-points): 86 s on 4 vCPUs (Intel Xeon).", "Together these used 18 vCPU-minutes."]}}